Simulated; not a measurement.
{"formula": "Ga2TeSe2", "space_group": "Cc", "property": "band gap", "method": {"name": "HSE06, without phonons or spin–orbit coupling, but for the values that name the coupling", "program": "dft", "known_error": "In our tests on 150 semiconductors to which it gave 1 to 4 eV, HSE06 missed the measured gap by 0.3 eV on average, and was up to about 1 eV too narrow in ionic ones."}, "notes": ["HSE06's band edges were sought on its k-mesh, at points where the ground state's bands lie at or near their edges, and where its own levels pointed to a narrower gap. So a place that symmetry doesn't fix is usually taken from those bands, and is only rough.", "The change that spin–orbit coupling makes to the gap is from HSE06 made self-consistent with it.", "Coordinates of k are in the reciprocal axes of the conventional cell."], "caution": "The crystal's structure or ground state is in some doubt; see the notes after the results.", "values": {"band_gap_eV": 1.13, "gap_type": "indirect, but nearly direct", "valence_top_at": "near k = (0, 0.25, 0)", "conduction_bottom_at": "Γ", "least_direct_gap_eV": 1.15, "least_direct_gap_at": "Γ", "band_gap_with_spin_orbit_eV": 1.09, "least_direct_gap_with_spin_orbit_eV": 1.11}, "structure": {"cell": {"a": 11.94, "b": 6.953, "c": 7.404, "beta": 119.95}, "sites": [["Ga", "4a", 0, 0.0702, 0], ["Ga", "4a", 0.1651, 0.4156, 0.4863], ["Te", "4a", 0.22, 0.0908, 0.6638], ["Se", "4a", 0.0307, 0.415, 0.1045], ["Se", "4a", 0.3675, 0.4009, 0.1174]], "relaxed_in": "r²SCAN+rVV10", "starting_structure": "a calculated one from the Open Quantum Materials Database"}, "ground_state": {"method": "r²SCAN+rVV10", "program": "dft", "energy_above_hull_meV_per_atom": 40, "band_gap_eV": 0.74, "band_gap_with_spin_orbit_eV": 0.7, "magnetic_order": "none"}, "notes_on_the_results": {"notes": ["At their nearest, the two edges' k-points lie 0.23 Å⁻¹ apart.", "The remaining notes are on the crystal's structure and ground state.", "The crystal lies 40 meV per atom above another structure of this formula, one from the Materials Project in space group I4_1md."]}, "run_times": {"this_property": ["HSE06 single point with band energies, 2 runs (10 atoms): 13 s (16 k-points, bands at 1 k-point) and 40 s (60 k-points, bands at 6 k-points) on 16 vCPUs (AMD EPYC).", "HSE06+SOC single point with band energies (10 atoms, 16 k-points, bands at 1 k-point): 77 s on 16 vCPUs (AMD EPYC).", "Together these used 35 vCPU-minutes."]}}